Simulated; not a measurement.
{"formula": "Ho2Al3Si2", "space_group": "C2/m", "property": "optical response and colour of a metal", "method": {"name": "r²SCAN", "program": "our DFT code", "known_error": "In our tests on 21 metals, its reflectance near 633 nm missed the measured one by 4 percentage points in the median, but by 19 to 28 in copper, TiN and AuAl₂, and in an earlier test by 38 in VN."}, "notes": ["The spectrum is that of independent particles, without local fields or spin–orbit coupling. The free electrons' damping isn't calculated, but taken as 0.1 eV. The transitions between bands are smeared by 0.1 eV, and their lifetimes, which would smooth peaks and dips, are left out.", "A reflectance is a flat surface's at normal incidence, and the colour is that of its mirror reflection in daylight. They and ε are means over polarisations. The film is free-standing and has that mean ε, and the sunlight is AM1.5G. The sphere is far smaller than the wavelength, and a value for a range is a mean over photon energy.", "The 4f electrons of Ho are held in the core, so every transition from or to them is missing.", "The lowest plasmon is taken as the first energy at which ε₁ rises through zero with an ε₂ under 2, or under 5 if that zero is sharp. The strongest peak of energy loss can lie far higher. Over 8 eV ε₁ often grazes zero, so the plasmon can be many eV wide, and another zero could have counted. Its energy hasn't been tested against measurement.", "The remaining notes are on the crystal's structure and ground state.", "Ho is calculated as trivalent, with its 4f electrons held in the core, so their moment and levels are left out. Its PAW file is pslibrary's, regenerated with an added f projector that was set by agreement with VASP."], "values": {"unscreened_plasma_energy_of_free_electrons_eV": 4.38, "least_unscreened_plasma_energy_over_polarisations_eV": 3.93, "polarisation_of_plasmon_and_onset": "in the direction in which the crystal conducts best", "lowest_plasmon_eV": 15.8, "interband_onset_eV": null, "reflectance_percent": {"450 nm": 58, "550 nm": 57, "633 nm": 57, "650 nm": 57}, "permittivity_at_633_nm": {"ε1": 4.8, "ε2": 28}, "interband_ε2": {"0.5 eV": 34, "0.75 eV": 33, "1 eV": 32, "1.25 eV": 30, "1.5 eV": 29, "2 eV": 28, "3 eV": 21, "5 eV": 8.9}, "colour_CIELAB": {"L*": 80, "a*": 0, "b*": -1, "C*": 1}, "sunlight_absorbed_by_an_opaque_piece_percent": 41, "daylight_through_a_10_nm_film_percent": 16, "width_of_hyperbolic_range_eV": 0.0, "absorption_of_a_small_sphere_in_water_um2_per_um3": {"400 to 700 nm": 10, "700 to 1350 nm": 4.2}, "mean_interband_ε2_from_800_to_2500_nm": 32}, "structure": {"cell": {"a": 10.084, "b": 4.02, "c": 6.566, "beta": 100.8}, "sites": [["Ho", "4i", 0.3802, 0, 0.6774], ["Al", "2a", 0, 0, 0], ["Al", "4i", 0.3062, 0, 0.1319], ["Si", "4i", 0.0928, 0, 0.6405]], "relaxed_in": "r²SCAN", "starting_structure": "a measured one from the Crystallography Open Database"}, "ground_state": {"method": "r²SCAN", "program": "our DFT code", "energy_above_hull_meV_per_atom": 0, "magnetic_order_without_4f_moments": "none"}, "notes_on_the_results": {"notes": ["The free electrons' plasma energy is 4.38 eV (4.8 at 34° from a, 4.4 along b and 3.9 at 23° from c). The plasmon is given for light polarised in the direction in which the crystal conducts best. That polarisation's ε₁ first rises through zero at 0.94 eV, but with an ε₂ of 31 that is too damped to count as a plasmon. The lowest zero that is sharp, or has little loss, is the plasmon at 15.80 eV.", "For light polarised in the direction in which the crystal conducts best, the ε₂ of the transitions between bands is already over 1 at 0.3 eV, the lowest energy that is looked at, so no onset is given. A clear window, in which it stays under 1 just above the plasmon, is looked for only where the plasmon lies under 5 eV.", "At 633 nm, depending on the polarisation, the reflectance runs from 54 to 60%, a contrast of 6 points.", "The absorption of a small sphere of it in water has no strong, clear peak between 0.5 and 5 eV, but rises to 51 μm² per μm³ by 5 eV. The sphere's plasmon needs ε₁ near −3.5 and a small ε₂.", "From 0.57 eV to 1.13 eV, ε₁ is negative for one polarisation and positive for another, and that is the widest of several such stretches. But to count as hyperbolic it has to be larger in size than ε₂ in both, and no such range is 0.05 eV wide. Within that stretch it comes nearest at 0.72 eV, where ε is −14 + 37i at 40° from a and 13 + 33i at 29° from c."]}, "run_times": {"this_property": ["Our DFT code, r²SCAN single point with independent-particle optics (7 atoms, 576 k-points, 49 empty bands): 6.5 min on 4 vCPUs (AMD EPYC)."]}}